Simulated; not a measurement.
{"formula": "Mg2ZrSnO6", "space_group": "R3", "property": "Seebeck coefficient against doping and temperature", "of": {"carriers": "holes"}, "method": {"name": "Boltzmann equation at a constant relaxation time, on r²SCAN's bands with spin–orbit coupling", "program": "The DFT code and BoltzTraP2 26.3.1", "known_error": "In our only tests with gaps over 1 eV in r²SCAN, on three oxides and TiCoSb, whose gaps reach 2.2 eV, it fell short of all 14 measured coefficients, typically by a third."}, "notes": ["BoltzTraP2 interpolated the bands from 200 k-points that symmetry leaves distinct, and misses further points near the edges by about 2 meV.", "Each mass is that of one parabolic band with as many holes and the same conductivity or Seebeck coefficient.", "The values without an axis are for grains of all orientations side by side.", "While one sign of carrier conducts, the coefficient depends on how the relaxation time changes with energy, and not on its length. The second set of values has scattering in proportion to the density of states, which in doped crystals missed measurements by more, nearly always falling short, and sometimes had the wrong sign.", "Doping only moves the Fermi level in the static crystal's bands, which is crude at 10²¹ per cm³. Phonon drag and polarons are left out, and whether the crystal can be so doped or so heated isn't calculated.", "The remaining notes are on the crystal's structure and ground state.", "The gap in r²SCAN is typically 20 to 30% too narrow, by our tests."], "caution": "Some of these results are doubtful; see the notes after them.", "values": {"net_doping_per_cm3": [1e+18, 1e+19, 1e+20, 1e+21], "seebeck_coefficient_microvolt_per_K": {"300 K": [825, 626, 428, 234], "600 K": [890, 691, 493, 295], "900 K": [919, 721, 523, 324]}, "seebeck_coefficient_with_scattering_by_density_of_states_microvolt_per_K": {"300 K": [753, 554, 358, 176], "600 K": [868, 670, 472, 278], "900 K": [915, 717, 518, 322]}, "seebeck_coefficient_by_axis_microvolt_per_K": {"a": {"300 K": [821, 623, 425, 231], "600 K": [884, 685, 487, 289], "900 K": [914, 715, 517, 318]}, "c": {"300 K": [830, 632, 434, 240], "600 K": [898, 700, 502, 304], "900 K": [927, 729, 531, 332]}}, "conductivity_over_relaxation_time_1e18_per_ohm_m_s": {"300 K": [0.0053, 0.053, 0.52, 4.9], "600 K": [0.0035, 0.035, 0.34, 3.3], "900 K": [0.0028, 0.028, 0.27, 2.7]}, "conductivity_over_relaxation_time_by_axis_1e18_per_ohm_m_s": {"a": {"300 K": [0.0049, 0.049, 0.48, 4.5], "600 K": [0.0031, 0.031, 0.31, 3.0], "900 K": [0.0024, 0.024, 0.24, 2.3]}, "c": {"300 K": [0.0061, 0.061, 0.6, 5.7], "600 K": [0.0042, 0.042, 0.42, 4.1], "900 K": [0.0035, 0.035, 0.35, 3.4]}}, "fermi_level_below_the_valence_band_top_eV": {"300 K": [-0.19, -0.13, -0.07, 0.0], "600 K": [-0.44, -0.32, -0.2, -0.07], "900 K": [-0.7, -0.52, -0.34, -0.16]}, "conductivity_mass_in_electron_masses": {"300 K": [5.3, 5.3, 5.4, 5.8], "600 K": [8.2, 8.2, 8.2, 8.4], "900 K": [10, 10, 10, 10]}, "seebeck_mass_in_electron_masses": {"300 K": [13, 13, 13, 13], "600 K": [11, 11, 11, 11], "900 K": [9.0, 9.0, 9.0, 8.9]}, "highest_power_factor_over_relaxation_time_1e10_W_per_m_K2_s": {"300 K": 27, "600 K": 29, "900 K": 28}, "doping_at_that_power_factor_per_cm3": {"300 K": 1e+21, "600 K": 1e+21, "900 K": 1e+21}, "seebeck_coefficient_at_that_power_factor_microvolt_per_K": {"300 K": 234, "600 K": 295, "900 K": 324}, "gap_of_these_bands_eV": 4.79}, "structure": {"cell": {"a": 5.262, "c": 14.176}, "sites": [["Mg", "3a", 0, 0, 0], ["Mg", "3a", 0, 0, 0.4961], ["Zr", "3a", 0, 0, 0.2098], ["Sn", "3a", 0, 0, 0.7063], ["O", "9b", 0.0338, 0.3601, 0.7713], ["O", "9b", 0.0349, 0.6695, 0.2725]], "relaxed_in": "r²SCAN", "starting_structure": "a calculated one from the Alexandria database"}, "ground_state": {"method": "r²SCAN", "program": "dft", "energy_above_hull_meV_per_atom": 35, "magnetic_order": "none"}, "notes_on_the_results": {"notes": ["The holes are so heavy that they may hop rather than move in bands, which the calculation assumes.", "The bands have a gap of 4.79 eV, against a gap of 4.80 eV without spin–orbit coupling.", "Within 0.3 eV of their top, the valence bands have maxima at a point near k = (0.36, 0.2, 0.3) (6 valleys), at the zone-boundary point k = (0, 0, 1.5) (one valley, 0.02 eV lower), at the zone-boundary point k = (0, 0, 1.5) (one valley, 0.05 eV lower), at a point near k = (0.14, 0.08, 0.24) (6 valleys, in one spin–orbit branch, 0.09 eV lower) and further off at other points. Here k is in the reciprocal axes of the conventional cell. Valleys with a barrier of under 15 meV between them count as one. Where the coupling parts the spins, a valley that is named for a point may lie beside it.", "The highest power factor is sought among the dopings of 10¹⁷ to 10²¹ per cm³ that give the coefficient the carriers' own sign, and leave the Fermi level within 0.5 eV of the gap. At 300, 600 and 900 K it is still rising at one of those limits."]}, "run_times": {"this_property": ["r²SCAN+SOC single point with band energies, 3 runs (10 atoms, 98 k-points): from 9 s (bands at 8 k-points) to 23 s (bands at 172 k-points) on 16 vCPUs (Intel Xeon), summing to 49 s.", "BoltzTraP2, band interpolation and Boltzmann transport (10 atoms, 20 bands, 200 irreducible k-points): 15 s on 4 vCPUs (AMD EPYC).", "BoltzTraP2, band interpolation and search for valleys (10 atoms, 20 bands, 200 irreducible k-points): 6 s on 4 vCPUs (AMD EPYC).", "Together these used 14 vCPU-minutes."]}}